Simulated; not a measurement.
{"formula": "Sc(OH)2Cl", "space_group": "P2_1/m", "property": "electric field gradients and quadrupole couplings", "method": {"name": "r²SCAN+rVV10", "program": "dft", "known_error": "In our tests on 74 crystals, 83 quadrupole couplings of various elements lay typically 10% from the measured ones, and within 25% four times in five, though small ones can be far off."}, "notes": ["The gradients are for atoms at rest. Vzz is the tensor's principal value of largest size. A coupling is the size of eQVzz/h, for the isotope's tabulated quadrupole moment Q (Stone, IAEA, INDC(NDS)-0833, 2021). A site's number counts its element's sites in the structure's order.", "Our tests had no ²H. Where water or a CH₃, NH₃ or NH₄ group turns, a measured coupling is an average, and can be far smaller.", "The remaining notes are on the crystal's structure and ground state.", "The gap in r²SCAN+rVV10 is typically 20 to 30% too narrow, by our tests."], "structure": {"cell": {"a": 5.992, "b": 3.312, "c": 6.431, "beta": 103.22}, "sites": [["Sc", "2e", 0.2261, 0.25, 0.4034], ["O", "2e", 0.038, 0.25, 0.6566], ["O", "2e", 0.6078, 0.25, 0.4081], ["H", "2e", 0.1185, 0.25, 0.8059], ["H", "2e", 0.6307, 0.25, 0.2636], ["Cl", "2e", 0.721, 0.25, 0.9129]], "relaxed_in": "r²SCAN+rVV10", "starting_structure": "a calculated one from the Open Quantum Materials Database"}, "values": {"sites": {"Sc": {"Vzz_1e21_V_per_m2": 2.47, "asymmetry": 0.24, "isotope": "45Sc", "quadrupole_coupling_size_MHz": 13.1, "highest_NQR_line_MHz": 2.8}, "O1": {"Vzz_1e21_V_per_m2": 10.6, "asymmetry": 0.02, "isotope": "17O", "quadrupole_coupling_size_MHz": 6.57, "highest_NQR_line_MHz": 1.97}, "O2": {"Vzz_1e21_V_per_m2": 10.7, "asymmetry": 0.02, "isotope": "17O", "quadrupole_coupling_size_MHz": 6.65, "highest_NQR_line_MHz": 1.99}, "H1": {"Vzz_1e21_V_per_m2": 4.02, "asymmetry": 0.02, "isotope": "2H", "quadrupole_coupling_size_MHz": 0.278, "highest_NQR_line_MHz": 0.21}, "H2": {"Vzz_1e21_V_per_m2": 4.04, "asymmetry": 0.0, "isotope": "2H", "quadrupole_coupling_size_MHz": 0.28, "highest_NQR_line_MHz": 0.21}, "Cl": {"Vzz_1e21_V_per_m2": -6.56, "asymmetry": 0.69, "Vzz_axis": "at 77° to the line to its nearest atom, an H", "isotope": "35Cl", "quadrupole_coupling_size_MHz": 13.0, "highest_NQR_line_MHz": 6.97}}}, "ground_state": {"method": "r²SCAN+rVV10", "program": "dft", "energy_above_hull_meV_per_atom": 3, "magnetic_order": "none"}, "notes_on_the_results": {"notes": ["By Löwdin's projections, Cl's p orbital along the axis of Vzz holds 1.92 electrons, and the two across it 1.82 each on average. These counts move charge from anions to cations, so they compare only between sites with like neighbours, and to about 0.03 electron. In our tests an imbalance of under 0.2 electron followed the gradient poorly."]}, "run_times": {"this_property": ["r²SCAN+rVV10 single point with electric field gradients (12 atoms, 320 k-points): 8 s on 16 vCPUs (Intel Xeon).", "r²SCAN+rVV10 single point (12 atoms, 320 k-points): 7 s on 16 vCPUs (Intel Xeon).", "Together these used 4.0 vCPU-minutes."]}}